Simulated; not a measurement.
{"material": "BaMgSi", "space_group": "P4/nmm (129)", "method": "Plane-wave PAW DFT in our DFT code, on a perfect, fully ordered crystal, which may really be disordered, or stable only at another pressure or temperature. The main method, r²SCAN, relaxed it at 0 K within its space group, and searched its primitive cell for a lower electronic or magnetic state. Its Fermi surface is in r²SCAN, PBEsol, LAK (the meta-GGA of Lebeda, Aschebrock and Kümmel), HSE06 and r²SCAN with spin–orbit coupling, all from that structure and any moments, with no further search. Spin–orbit coupling is left out unless it's named. The interpolated bands were cut into sheets at a row of energies, for a thermal mean at 295 K, and Chambers's formula was summed over the electrons' semiclassical orbits on them, without magnetic breakdown. Except in any section on phonons, the scattering isn't calculated. Every state is assumed to have either the same mean free path λ or the same relaxation time, whose size then cancels from the weak-field Hall coefficient.", "definitions": "The Hall tensor R is that of E = (R B) × J, and is negative for electrons. Its mean is a third of its trace. The Hall density is 1/|eR|, from that mean, and counts the carriers only for a single round pocket. ρλ is the resistivity times an equal path, and its mean is that of the mean conductivity. The Hall mobility is the size of the mean R over the mean resistivity, so in an anisotropic metal it mixes directions. It's left out where the anisotropy is extreme, or puts it above the mobility for every choice of axes. The ballistic conductance is per area of the named plane. x lies along a, y in the plane of a and b, and z at right angles to both.", "tests": "Our tests, as shares of a Hall tensor's largest component (or of 0.5e-10 m³/C, if that is more), for assumed scattering: in the main method, finer meshes and sheets moved about 4,000 metals' tensors at 0 K by a median 0.3%, about one in 100 by over 10%, and the worst by 56%. Our own sum over the triangles stands in for the orbits where the usual sheets failed, where ρλ differs over tenfold between directions, or where the tensors at 0 and 295 K lie very far apart. In PBEsol, VASP with BoltzTraP2 repeated 131 cells of up to 8 atoms within a median 2.5% for equal paths and 5% for equal times, though a tenth were over about 20% off, and the worst 73%. The finer settings moved the mean transverse magnetoresistance at 100 T nm by a median 0.3% of itself and up to 20%, where it's over 0.001%. HSE06's k-mesh is twice as coarse as the others', and neither it nor the phonons' meshes were tested.", "lab_check": "Our Hall coefficients missed their lab check, which was fixed beforehand for equal paths. In 15 nonmagnetic compounds at room temperature, two of them silicides and none an aluminide, the main method's differed from the measured ones by a median 59%, with one sign wrong, and 5 of 14 elements' signs were wrong too. For equal times the compounds' differed by 57%, with no sign wrong. With the phonons' own scattering they differed by 39%, with no sign wrong, in the 14 that gave a value. Most of the measurements are of films or were read off figures, and three doubtful ones were left out. Other studies of three of our worst misses, which we looked for only afterwards, differ from those used by up to tenfold and lie nearer to ours, so these figures may overstate our errors up to twofold.", "doubts": ["Some of these results are doubtful; see the notes after them."], "with_the_phonons'_scattering": "Its phonons weren't calculated, so its stability is unchecked too.", "Hall_coefficient_at_295_K_for_assumed_scattering_1e-10_m3_C": {"r²SCAN": {"equal_mean_free_paths": {"field along a": -14.8, "field along c": 36.2, "mean": 2.22}, "equal_relaxation_times": {"field along a": -32.8, "field along c": -28.9, "mean": -31.5}}, "PBEsol": {"equal_mean_free_paths": {"field along a": -37.7, "field along c": 48.7, "mean": -8.93}, "equal_relaxation_times": {"field along a": -23.5, "field along c": 11.0, "mean": -12.0}}, "LAK": {"equal_mean_free_paths": {"field along a": 6.52, "field along c": 19.8, "mean": 10.9}, "equal_relaxation_times": {"field along a": -43.4, "field along c": -60.6, "mean": -49.1}}, "HSE06": {"equal_mean_free_paths": {"field along a": 3.94, "field along c": 22.4, "mean": 10.1}, "equal_relaxation_times": {"field along a": -39.0, "field along c": -57.9, "mean": -45.3}}, "r²SCAN with spin–orbit coupling": {"equal_mean_free_paths": {"field along a": -18.6, "field along c": 39.7, "mean": 0.825}, "equal_relaxation_times": {"field along a": -37.4, "field along c": -32.6, "mean": -35.8}}}, "its_mean_for_equal_paths": {"sign": "The methods disagree on its sign.", "range_across_methods_1e-10_m3_C": 19.8, "as_percent_of_their_mean_size": 300.0, "equal_times_give_the_opposite_sign_in": ["r²SCAN", "LAK", "HSE06", "r²SCAN with spin–orbit coupling"]}, "from_that_mean": {"PBEsol": {"sign": "as of electrons", "Hall_density_1e22_per_cm3": 0.699, "Hall_density_per_atom": 0.198, "Hall_mobility_for_each_nm_of_path_cm2_V_s": 0.793}}, "by_band_in_r²SCAN_for_equal_paths": {"about": "The bands near the Fermi level, upwards in energy, but for those with next to no part. Two that a screw axis sticks together on a face of the zone count as one.", "bands": [{"percent_of_the_conductivity": 53.3, "part_of_the_mean_Hall_coefficient_1e-10_m3_C": 70.0}, {"percent_of_the_conductivity": 46.7, "part_of_the_mean_Hall_coefficient_1e-10_m3_C": -67.8}]}, "magnetoresistance": {"about": "The rise of the resistivity in a field, in % and to no finer than 0.001, for equal paths. It depends only on the field times the path. A mean is over fields and currents along x, y and z. These values have no lab check.", "transverse_mean": {"r²SCAN": {"100 T nm": 3.0, "1000 T nm": 90.0}, "PBEsol": {"100 T nm": 3.2, "1000 T nm": 86.0}, "LAK": {"100 T nm": 2.9, "1000 T nm": 97.0}, "HSE06": {"100 T nm": 3.1, "1000 T nm": 99.0}, "r²SCAN with spin–orbit coupling": {"100 T nm": 2.8, "1000 T nm": 94.0}}, "longitudinal_mean": {"r²SCAN": {"100 T nm": 0.93, "1000 T nm": 7.9}, "PBEsol": {"100 T nm": 1.1, "1000 T nm": 13.0}, "LAK": {"100 T nm": 0.68, "1000 T nm": 4.6}, "HSE06": {"100 T nm": 0.8, "1000 T nm": 5.6}, "r²SCAN with spin–orbit coupling": {"100 T nm": 0.81, "1000 T nm": 8.8}}, "in_r²SCAN_at_100_T_nm": {"field along x": {"current along x": 1.2, "current along y": 3.1, "current along z": 1.2}, "field along y": {"current along x": 3.1, "current along y": 1.2, "current along z": 1.2}, "field along z": {"current along x": 4.8, "current along y": 4.8, "current along z": 0.47}}}, "Fermi_surface": {"r²SCAN": {"rho_lambda_1e-16_ohm_m2": {"along a": 125.0, "along c": 276.0, "mean": 153.0}, "mean_speed_1e5_m_s": 4.53, "ballistic_conductance_1e15_S_m2": {"(001)": 0.0346, "(100)": 0.0571, "(110)": 0.0544, "(101)": 0.0515, "(111)": 0.0525}}, "PBEsol": {"rho_lambda_1e-16_ohm_m2": {"along a": 91.3, "along c": 211.0, "mean": 113.0}, "mean_speed_1e5_m_s": 4.55, "ballistic_conductance_1e15_S_m2": {"(001)": 0.0463, "(100)": 0.0766, "(110)": 0.0754, "(101)": 0.0693, "(111)": 0.0722}}, "LAK": {"rho_lambda_1e-16_ohm_m2": {"along a": 151.0, "along c": 344.0, "mean": 185.0}, "mean_speed_1e5_m_s": 4.38, "ballistic_conductance_1e15_S_m2": {"(001)": 0.028, "(100)": 0.0474, "(110)": 0.0447, "(101)": 0.0427, "(111)": 0.0432}}, "HSE06": {"rho_lambda_1e-16_ohm_m2": {"along a": 146.0, "along c": 345.0, "mean": 181.0}, "mean_speed_1e5_m_s": 4.85, "ballistic_conductance_1e15_S_m2": {"(001)": 0.0281, "(100)": 0.0487, "(110)": 0.046, "(101)": 0.0438, "(111)": 0.0444}}, "r²SCAN with spin–orbit coupling": {"rho_lambda_1e-16_ohm_m2": {"along a": 129.0, "along c": 275.0, "mean": 156.0}, "mean_speed_1e5_m_s": 4.44, "ballistic_conductance_1e15_S_m2": {"(001)": 0.0342, "(100)": 0.0558, "(110)": 0.0528, "(101)": 0.0503, "(111)": 0.0511}}}, "at_0_K": {"Hall_coefficient_1e-10_m3_C": {"r²SCAN": {"equal_mean_free_paths": {"field along a": -4.6, "field along c": 29.6, "mean": 6.8}, "equal_relaxation_times": {"field along a": -28.6, "field along c": -33.2, "mean": -30.1}}, "PBEsol": {"equal_mean_free_paths": {"field along a": -40.2, "field along c": 52.6, "mean": -9.29}, "equal_relaxation_times": {"field along a": -22.1, "field along c": 10.6, "mean": -11.2}}, "LAK": {"equal_mean_free_paths": {"field along a": 12.2, "field along c": 10.1, "mean": 11.5}, "equal_relaxation_times": {"field along a": -40.7, "field along c": -66.4, "mean": -49.2}}, "HSE06": {"equal_mean_free_paths": {"field along a": 10.3, "field along c": 14.7, "mean": 11.8}, "equal_relaxation_times": {"field along a": -35.8, "field along c": -62.8, "mean": -44.8}}, "r²SCAN with spin–orbit coupling": {"equal_mean_free_paths": {"field along a": -8.85, "field along c": 37.3, "mean": 6.54}, "equal_relaxation_times": {"field along a": -33.6, "field along c": -35.5, "mean": -34.2}}}, "largest_change_of_a_component_with_finer_meshes_and_sheets_in_r²SCAN": {"equal_mean_free_paths": {"1e-10_m3_C": 0.28, "percent_of_the_largest_component": 1.0}, "equal_relaxation_times": {"1e-10_m3_C": 0.11, "percent_of_the_largest_component": 0.3}}}, "copper_calculated_likewise": {"Hall_coefficient_at_295_K_1e-10_m3_C": {"with_the_phonons'_scattering": {"r²SCAN": -0.399, "PBEsol": -0.389, "RPBE": -0.477}, "equal_mean_free_paths": {"r²SCAN": -0.357, "PBEsol": -0.358, "LAK": -0.35, "HSE06": -0.375}, "equal_relaxation_times": {"r²SCAN": -0.452, "PBEsol": -0.453, "LAK": -0.444, "HSE06": -0.472}}, "transverse_magnetoresistance_at_100_T_nm_percent": {"r²SCAN": 0.027, "PBEsol": 0.027, "LAK": 0.027, "HSE06": 0.028}}, "structure_in_r²SCAN": {"conventional_cell": {"lengths_A": [4.6494, 4.6494, 7.8663], "angles_deg": [90.0, 90.0, 90.0]}, "primitive_vectors_A": [[4.6494, 0.0, 0.0], [0.0, 4.6494, 0.0], [0.0, 0.0, 7.8663]], "fractional_sites": [["Ba", 0.5, 0.0, 0.3385], ["Ba", 0.0, 0.5, 0.6615], ["Mg", 0.0, 0.0, 0.0], ["Mg", 0.5, 0.5, 0.0], ["Si", 0.5, 0.0, 0.7976], ["Si", 0.0, 0.5, 0.2024]]}, "notes_on_the_results": {"doubts": ["In r²SCAN, LAK, HSE06 and r²SCAN with spin–orbit coupling its Fermi surface is small, so a slight shift of its bands or slight doping could change these values greatly.", "The mean Hall coefficient's sign depends on the scattering: r²SCAN's for equal paths is the opposite of that for equal times, and so may be wrong.", "In r²SCAN its bands' parts of the mean Hall coefficient for equal paths nearly cancel, so unequal scattering could change even its sign.", "In r²SCAN its ρλ differs 2.2-fold between directions, so a polycrystal's Hall coefficient can lie far from this mean."]}, "run_times": ["r²SCAN relaxation of the crystal, with a search for lower electronic states, in our DFT code (6 atoms): 52 s on 32 vCPUs (Intel Xeon).", "r²SCAN Fermi sheets at 295 K, with their orbits in a magnetic field, in our DFT code (6 atoms): 55 s on 16 vCPUs (Intel Xeon).", "r²SCAN Fermi sheets at 0 K, with their orbits in a magnetic field, in our DFT code, 2 runs (6 atoms): 20 to 62 s each on 16 vCPUs (Intel Xeon).", "PBEsol Fermi sheets at 295 K, with their orbits in a magnetic field, in our DFT code (6 atoms): 34 s on 16 vCPUs (Intel Xeon).", "PBEsol Fermi sheets at 0 K, with their orbits in a magnetic field, in our DFT code (6 atoms): 16 s on 16 vCPUs (Intel Xeon).", "LAK Fermi sheets at 295 K, with their orbits in a magnetic field, in our DFT code (6 atoms): 50 s on 16 vCPUs (Intel Xeon).", "LAK Fermi sheets at 0 K, with their orbits in a magnetic field, in our DFT code (6 atoms): 23 s on 16 vCPUs (Intel Xeon).", "HSE06 Fermi sheets at 295 K, with their orbits in a magnetic field, in our DFT code (6 atoms): 109 s on 16 vCPUs (Intel Xeon).", "HSE06 Fermi sheets at 0 K, with their orbits in a magnetic field, in our DFT code (6 atoms): 59 s on 16 vCPUs (Intel Xeon).", "r²SCAN with spin–orbit coupling Fermi sheets at 295 K, with their orbits in a magnetic field, in our DFT code (6 atoms): 48 s on 16 vCPUs (Intel Xeon).", "r²SCAN with spin–orbit coupling Fermi sheets at 0 K, with their orbits in a magnetic field, in our DFT code (6 atoms): 29 s on 16 vCPUs (Intel Xeon)."]}